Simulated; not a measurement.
{"formula": "HgZnTe2", "space_group": "Pmn2_1", "property": "Seebeck coefficient against doping and temperature", "of": {"carriers": "holes"}, "method": {"name": "Boltzmann equation at a constant relaxation time, on HSE06's bands with spin–orbit coupling, as our own script fitted them to its levels and r²SCAN's", "program": "The DFT code and BoltzTraP2 26.3.1", "known_error": "In our tests on 16 doped crystals with gaps under 1 eV in r²SCAN, it missed 66 measured coefficients by 20 μV/K in the median, and nine in ten by under 70. Our checks add no k-points between the lines that a note describes, so a value can occasionally be off by several times what they show, above all where many bands cross near an edge, as in a supercell."}, "notes": ["Each mass is that of one parabolic band with as many holes and the same conductivity or Seebeck coefficient. Those are of the holes alone, and count the undoped crystal's own among them.", "The values without an axis are for grains of all orientations side by side.", "While one sign of carrier conducts, the coefficient depends on how the relaxation time changes with energy, and not on its length. The second set of values has scattering in proportion to the density of states, which in doped crystals missed measurements by more, nearly always falling short, and sometimes had the wrong sign.", "Doping only moves the Fermi level in the static crystal's bands, which is crude at 10²¹ per cm³. Phonon drag and polarons are left out, and whether the crystal can be so doped or so heated isn't calculated.", "The remaining notes are on the crystal's structure and ground state.", "The ground state's two gaps alone don't show whether spin–orbit coupling has inverted the bands.", "With spin–orbit coupling a gap in r²SCAN+rVV10 is usually too narrow, unless the bands are inverted, so it needn't be nearer the real one than the gap without."], "caution": "Some of these results are doubtful; see the notes after them.", "values": {"net_doping_per_cm3": [1e+18, 1e+19, 1e+20, 1e+21], "seebeck_coefficient_microvolt_per_K": {"300 K": [378, 204, 94, 25], "600 K": [516, 324, 161, 49], "900 K": [467, 390, 209, 73]}, "seebeck_coefficient_with_scattering_by_density_of_states_microvolt_per_K": {"300 K": [274, 109, 44, 13], "600 K": [400, 220, 88, 24], "900 K": [-258, 267, 131, 34]}, "seebeck_coefficient_by_axis_microvolt_per_K": {"a": {"300 K": [360, 186, 89, 20], "600 K": [502, 311, 157, 41], "900 K": [495, 382, 205, 64]}, "b": {"300 K": [401, 233, 103, 32], "600 K": [537, 344, 166, 60], "900 K": [402, 400, 214, 84]}, "c": {"300 K": [406, 224, 95, 27], "600 K": [528, 334, 162, 53], "900 K": [467, 396, 212, 77]}}, "conductivity_over_relaxation_time_1e18_per_ohm_m_s": {"300 K": [0.081, 0.72, 5.7, 40], "600 K": [0.062, 0.61, 5.5, 40], "900 K": [0.062, 0.55, 5.2, 40]}, "conductivity_over_relaxation_time_by_axis_1e18_per_ohm_m_s": {"a": {"300 K": [0.15, 1.2, 8.2, 57], "600 K": [0.098, 0.94, 8.0, 56], "900 K": [0.09, 0.81, 7.5, 54]}, "b": {"300 K": [0.036, 0.34, 3.6, 26], "600 K": [0.035, 0.35, 3.5, 27], "900 K": [0.04, 0.33, 3.2, 27]}, "c": {"300 K": [0.06, 0.58, 5.3, 38], "600 K": [0.054, 0.54, 5.1, 38], "900 K": [0.057, 0.5, 4.8, 38]}}, "undoped_seebeck_coefficient_microvolt_per_K": {"600 K": -419, "900 K": -278}, "undoped_seebeck_coefficient_with_scattering_by_density_of_states_microvolt_per_K": {"600 K": -587, "900 K": -387}, "undoped_seebeck_coefficient_by_axis_microvolt_per_K": {"a": {"600 K": -313, "900 K": -205}, "b": {"600 K": -522, "900 K": -351}, "c": {"600 K": -436, "900 K": -286}}, "undoped_conductivity_over_relaxation_time_1e18_per_ohm_m_s": {"600 K": 0.0029, "900 K": 0.051}, "undoped_conductivity_over_relaxation_time_by_axis_1e18_per_ohm_m_s": {"a": {"600 K": 0.0031, "900 K": 0.055}, "b": {"600 K": 0.0028, "900 K": 0.05}, "c": {"600 K": 0.0027, "900 K": 0.048}}, "undoped_carriers_of_each_sign_per_cm3": {"600 K": 7000000000000000.0, "900 K": 1.4e+17}, "fermi_level_below_the_valence_band_top_eV": {"300 K": [-0.04, 0.03, 0.14, 0.45], "600 K": [-0.16, -0.04, 0.11, 0.44], "900 K": [-0.31, -0.13, 0.07, 0.43]}, "conductivity_mass_in_electron_masses": {"300 K": [0.35, 0.39, 0.49, 0.7], "600 K": [0.45, 0.46, 0.51, 0.7], "900 K": [0.51, 0.52, 0.55, 0.71]}, "seebeck_mass_in_electron_masses": {"300 K": [0.41, 0.46, 0.72, 0.83], "600 K": [0.6, 0.62, 0.73, 0.83], "900 K": [0.69, 0.7, 0.74, 0.83]}, "highest_power_factor_over_relaxation_time_1e10_W_per_m_K2_s": {"300 K": 5.2, "600 K": 15, "900 K": 26}, "doping_at_that_power_factor_per_cm3": {"300 K": 1e+20, "600 K": 2e+20, "900 K": 3e+20}, "seebeck_coefficient_at_that_power_factor_microvolt_per_K": {"300 K": 81, "600 K": 126, "900 K": 143}, "with_a_coefficient_of_at_least_100_microvolt_per_K": {"highest_power_factor_over_relaxation_time_1e10_W_per_m_K2_s": {"300 K": 4.9}, "doping_at_that_power_factor_per_cm3": {"300 K": 8e+19}, "seebeck_coefficient_at_that_power_factor_microvolt_per_K": {"300 K": 101}}, "gap_of_these_bands_eV": 0.69}, "structure": {"cell": {"a": 4.439, "b": 8.916, "c": 6.302}, "sites": [["Hg", "2a", 0, 0.1388, 0], ["Zn", "2a", 0, 0.6185, -0.0003], ["Te", "2a", 0, 0.3907, 0.2679], ["Te", "2a", 0, 0.8652, 0.2264]], "relaxed_in": "r²SCAN+rVV10", "starting_structure": "a calculated one from the Alexandria database"}, "ground_state": {"method": "r²SCAN+rVV10", "program": "dft", "energy_above_hull_meV_per_atom": 8, "magnetic_order": "none"}, "notes_on_the_results": {"notes": ["The bands are r²SCAN's, corrected by a fit to HSE06's own levels at 38 k-points. Near the edges the fit misses a point that is left out of it by about 6 meV, on average.", "The bands have a gap of 0.69 eV, against a gap of 0.31 eV in r²SCAN with spin–orbit coupling. HSE06 was made self-consistent on a thin k-mesh, which can widen a narrow gap by about 0.05 eV.", "Within 0.3 eV of their top, the valence bands have maxima at Γ (one valley) and at Γ (one valley, 0.09 eV lower).", "The sums count the calculated bands' states within 1.2 eV of the band edges, with BoltzTraP2's limit on the Fermi function's argument (fd._FD_XMAX) set to 60. For the second set, our script finds the mean squared velocity at each energy in bins of 0.005 meV, on up to eight randomly shifted k-meshes.", "BoltzTraP2 interpolated the bands from 473 k-points that symmetry leaves distinct, and misses further points near the edges by about 1 meV. The crystal's lattice planes lie up to 8.9 Å apart, so each k-point near a band edge was put on a line of 12 across the zone, at right angles to those planes. As a check, the sums were repeated with lines of half as many, and with a Fourier series that is smoother from one line to the next, each time with other random shifts. That changes the given tables of Seebeck coefficients and conductivities by 4% or less, with a coefficient's size taken as at least 86 μV/K and at most 500.", "The undoped crystal's own electrons and holes change the coefficient by 10 μV/K or more up to 10¹⁸ per cm³ at 900 K, and the second set's often at heavier doping and lower temperature too. Those values hang on the gap, and on giving electrons and holes the same relaxation time.", "The undoped values hang on the gap, and the coefficient above all on the assumption that electrons and holes have the same relaxation time. At 600 K they hold only for a perfect crystal, since a real one's defects can outnumber so few carriers. At 300 K so few carriers cross the gap that they aren't given.", "The highest power factor is sought among the dopings of 10¹⁷ to 10²¹ per cm³ that give the coefficient the carriers' own sign, and leave the Fermi level within 0.5 eV of the gap. At 300 K its coefficient is under 100 μV/K in size, so the carriers' own conduction of heat would leave a poor thermoelectric.", "The remaining notes are on the crystal's structure and ground state.", "Another structure of this formula, one built by analogy in space group I-42d, lies 6 meV per atom below the crystal.", "In r²SCAN+rVV10, a gap as narrow as this crystal's is often half the real one, or less."]}, "run_times": {"this_property": ["r²SCAN single point, 2 runs (8 atoms): 8 s (36 k-points) and 16 s (144 k-points) on 4 vCPUs (AMD EPYC).", "r²SCAN single point with band energies (8 atoms, 96 k-points, bands at 126 k-points): 16 s on 16 vCPUs (AMD EPYC).", "r²SCAN single point with band energies (8 atoms, 96 k-points, bands at 4 k-points): 15 s on 4 vCPUs (AMD EPYC).", "r²SCAN+SOC single point with band energies, 5 runs (8 atoms, 80 k-points): from 8 s (bands at 8 k-points) to 80 s (bands at 81 k-points) on 16 vCPUs, summing to 2.6 min.", "Gaussian-process model of a hybrid's correction to the bands, 3 runs: 2 s each on 4 vCPUs (AMD EPYC), summing to 6 s.", "HSE06+SOC single point with band energies, 2 runs (8 atoms, 18 k-points, light settings): 86 s (bands at 12 k-points) and 4.8 min (bands at 18 k-points) on 16 vCPUs.", "r²SCAN+SOC single point with band energies, 3 runs (8 atoms, 80 k-points): from 1.9 min to 2.0 min (both of those: bands at 86 k-points) on 16 vCPUs (Intel Xeon), summing to 5.8 min.", "BoltzTraP2, band interpolation and Boltzmann transport, 3 runs (8 atoms, 12 bands): from 14 s to 25 s (both of those: 473 irreducible k-points) on 4 vCPUs (AMD EPYC), summing to 63 s.", "BoltzTraP2, band interpolation and search for valleys (8 atoms, 12 bands, 220 irreducible k-points): 8 s on 4 vCPUs (AMD EPYC).", "Together these used 4.1 vCPU-hours."]}}